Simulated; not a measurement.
{"formula": "Sr2ZnSbP", "space_group": "P2_1/m", "property": "point defect", "of": {"defect": "C on P's site"}, "method": {"name": "r²SCAN+rVV10 supercell at one k-point, searched from several starting structures in PBEsol, corrected for its size, and set against HSE06's band edges", "program": "VASP 6.6.1, with our DFT code for the band edges and the permittivity, and pydefect 0.10.1 for the correction", "known_error": "Twenty-four acceptors' levels were 0.26 eV from measured ones on average, and mostly too deep; formation energies were 0.5 eV off for Schottky and Frenkel pairs, nearly all in halides, and a like calculation of neutral oxygen vacancies was 0.8 eV off."}, "notes": ["Charges from +3 to −1 were calculated, in a supercell of 50 atoms whose images lie 11.1 Å apart. There, at one mean-value k-point, away from Γ, VASP relaxed 18 defect structures with PBEsol, and then, with r²SCAN+rVV10, the best at each charge that the defect held. A relaxation stops, often at its first step in the second functional, once it is predicted to gain under 4 meV more in the first or 8 meV in the second, and that gain is counted. One that runs out of steps may have up to 50 meV left. The size correction (after Kumagai and Oba) uses a static permittivity of 12.8 to 18.1 by axis.", "Only the nearest neighbours are listed, so longer bonds may be left out.", "The remaining notes are on the crystal's structure and ground state.", "Without spin–orbit coupling, a narrow gap in r²SCAN+rVV10 of a compound of Sb, Te, Hg or Tl can be too wide as well as too narrow."], "caution": "Some of these results are doubtful; see the notes after them.", "values": {"host_band_gap_eV": 0.99, "stable_charges": [0, -1], "transition_levels": [{"charges": "0/-1", "above_valence_band_eV": 0.39, "below_conduction_band_eV": 0.61}], "formation_energy_with_fermi_level_at_valence_band_top_eV": {"+2": 3.56, "0": 2.58, "-1": 2.97}, "formation_energy_with_fermi_level_in_mid_gap_eV": 2.47, "growth_for_these_energies": {"favours_the_defect": "most", "chemical_potentials_from_elements_at_0_K_eV": {"C": 0.0, "P": -1.35}, "in_equilibrium_with": ["the phases into which the crystal would decompose, in its place", "elemental C", "solid Sr₂ZnP₂ from Alexandria", "solid Sr₂ZnSb₂ (structure by analogy)", "solid Sr₄Sb₃ from OQMD", "solid Sr₄Zn₅₁ from the Materials Project"]}, "unpaired_electrons": {"0": 1, "-1": 0}, "capture_of_a_carrier": {"charge_before": 0, "captures": "electron", "zero_phonon_line_eV": 0.61, "relaxation_energy_eV": 0.32, "mean_phonon_energy_meV": 21, "huang_rhys_factor": 15.2, "classical_barrier_to_nonradiative_capture_eV": 0.06, "emission_peak_if_radiative_eV": null, "emission_width_at_300_K_eV": null}}, "structure": {"cell": {"a": 7.528, "b": 4.423, "c": 9.309, "beta": 106.76}, "sites": [["Sr", "2e", 0.1894, 0.25, 0.3951], ["Sr", "2e", 0.2263, 0.25, 0.9698], ["Zn", "2e", 0.5143, 0.25, 0.7379], ["Sb", "2e", 0.6901, 0.25, 0.3018], ["P", "2e", 0.8259, 0.25, 0.8234]], "relaxed_in": "r²SCAN+rVV10", "starting_structure": "a calculated one from the Alexandria database"}, "ground_state": {"method": "r²SCAN+rVV10", "program": "our DFT code", "energy_above_hull_meV_per_atom": 9, "magnetic_order": "none"}, "notes_on_the_results": {"notes": ["Aligned by the mean electrostatic potential, HSE06's valence-band top lies 0.22 eV below r²SCAN+rVV10's, and its conduction-band bottom 0.13 eV above r²SCAN+rVV10's, whose gap is 0.65 eV with the supercell's settings. These values leave out spin–orbit coupling, which narrows the ground state's gap by 0.03 eV. Unless it is said below, a deep level stays put while those edges move, so its depth changes by that edge's shift.", "No positive state was found to be stable in the gap (though the crossing (+2/0) lies only 0.49 eV inside the valence band).", "At a charge of −1, it has 1 Zn at 1.92 Å and 5 Sr at 2.61 to 2.83 Å, where P had 1 Zn at 2.25 Å and 5 Sr at 2.93 to 3.03 Å. At a charge of 0, with one unpaired electron and 71% of the atoms' spin on one C, it has 1 Zn at 1.93 Å and 5 Sr at 2.74 to 2.94 Å, where P had 1 Zn at 2.25 Å and 5 Sr at 2.93 to 3.03 Å.", "These energies put the crystal 9 meV per atom above its competing phases of other formulas, which is within the functional's error, so it is taken as level with them, which narrows the chemical potentials' range or fixes them.", "At a charge of 0 the defect can capture an electron from the conduction-band bottom, which frees 0.61 eV. The atoms then move, by 2.6 amu^½ Å in mass-weighted distance, and give 0.32 eV to phonons, so the emission peaks at 0.29 eV. Of that relaxation, 0.10 eV is the correction for the cell's size, mostly for the ions' polarisation beyond it. The motion and its forces are only those within the cell. By the forces that set off that motion, the phonons' mean energy is 21 meV, and so the Huang–Rhys factor is 15. That makes the band 0.19 eV wide at half its height in the cold, and 0.31 eV at 300 K. The two states' parabolas cross 0.06 eV up, which is the classical barrier to capture without light. Any error in HSE06's gap passes into these energies. Stiff modes rule the phonons' mean energy, so the Huang–Rhys factor is a lower bound. By these energies so much of what the capture frees goes to phonons that it would hardly give light, so its peak and width are only for information. In our tests in GaN, this method's emission peaks were 0.15 to 0.9 eV too low.", "These numbers aren't settled, and are only for information. With the Fermi level at the valence-band top, the formation energy came out at 3.89 eV at a charge of +3.", "With the Fermi level at the valence-band top, the formation energy is 3.65 eV at a charge of +1. By these runs that charge is never stable, and in a larger cell the defect may not keep it."]}, "run_times": {"this_property": ["Our DFT code, r²SCAN single point, 2 runs (10 atoms): 16 s (36 k-points) and 20 s (140 k-points) on 4 vCPUs (AMD EPYC).", "Our DFT code, r²SCAN single point with band energies (10 atoms, 72 k-points, bands at 134 k-points): 14 s on 16 vCPUs (AMD EPYC).", "Our DFT code, r²SCAN single point with band energies, 2 runs (10 atoms, 72 k-points): 12 s (bands at 16 k-points) and 14 s (bands at 15 k-points) on 4 vCPUs (AMD EPYC).", "Our DFT code, HSE06 single point with band energies (10 atoms, 48 k-points, bands at 1 k-point): 1.7 min on 16 vCPUs (Intel Xeon).", "Our DFT code, r²SCAN single point with band energies (10 atoms, 72 k-points, bands at 4 k-points): 16 s on 4 vCPUs (Intel Xeon).", "Our DFT code, r²SCAN DFPT Γ-point phonons, permittivity and Born charges with their ground state (10 atoms, 72 k-points, 216-point k-mesh for the density and further k-points of its own for the field's response): 2.6 min on 16 vCPUs (Intel Xeon).", "pydefect, finite-size charge corrections, 26 runs: 2 to 3 s each on 4 vCPUs (AMD EPYC), summing to 59 s.", "Its runs, timed or not, include those on the perfect crystal, and any on an element, but not those behind its hull of competing phases."]}}